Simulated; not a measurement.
{"formula": "C16H10S2", "space_group": "P-1", "property": "band gap under pressure", "method": {"name": "r²SCAN+rVV10, from cells of slightly less and more volume with the shape and atoms relaxed, at 0 K", "program": "dft", "known_error": "In our tests of r²SCAN on nine mostly stiff crystals without moments, the gap's dE/d ln V was on average 1.0 eV from the measured one and its dE/dP 7 meV per GPa, though a soft crystal's error per GPa can be many times that."}, "notes": ["Its molecules, chains or layers are only weakly bound to one another, so the modulus, and any slope per GPa, is rough.", "The remaining notes are on the crystal's structure and ground state.", "In a crystal of molecules, the gap in r²SCAN+rVV10 was typically 35 to 45% narrower than by G₀W₀ in our tests."], "caution": "Some of these results are doubtful; see the notes after them.", "structure": {"cell": {"a": 5.83, "b": 8.574, "c": 13.056, "alpha": 95.41, "beta": 99.01, "gamma": 104.2}, "sites": [["C", "2i", 0.0083, 0.4962, 0.316], ["C", "2i", 0.0593, 0.31, 0.4406], ["C", "2i", 0.1564, 0.4399, 0.389], ["C", "2i", 0.1538, 0.9471, 0.3093], ["C", "2i", 0.1902, 0.761, 0.582], ["C", "2i", 0.2023, 0.7381, 0.0731], ["C", "2i", 0.2122, 0.2509, 0.5138], ["C", "2i", 0.2393, 0.5754, 0.7055], ["C", "2i", 0.2454, 0.9135, 0.2363], ["C", "2i", 0.2949, 0.6833, 0.9896], ["C", "2i", 0.3383, 0.7036, 0.654], ["C", "2i", 0.3454, 0.2003, 0.5747], ["C", "2i", 0.3229, 0.1213, 0.9415], ["C", "2i", 0.345, 0.8638, 0.1505], ["C", "2i", 0.4161, 0.0656, 0.8584], ["C", "2i", 0.4665, 0.2482, 0.0175], ["H", "2i", 0.017, 0.684, 0.079], ["H", "2i", 0.0853, 0.5964, 0.2763], ["H", "2i", 0.0732, 0.9764, 0.3738], ["H", "2i", 0.1374, 0.0661, 0.9467], ["H", "2i", 0.1818, 0.587, 0.9301], ["H", "2i", 0.2676, 0.86, 0.5414], ["H", "2i", 0.3485, 0.4963, 0.406], ["H", "2i", 0.3036, 0.9675, 0.7997], ["H", "2i", 0.4676, 0.1586, 0.6282], ["H", "2i", 0.5304, 0.7597, 0.6709], ["S", "2i", 0.3288, 0.3123, 0.12], ["S", "2i", 0.4223, 0.4906, 0.7945]], "relaxed_in": "r²SCAN+rVV10", "starting_structure": "a measured one from the Crystallography Open Database"}, "values": {"gap_slope_with_pressure_meV_per_GPa": -73.0, "gap_slope_with_log_volume_eV": 0.79, "least_direct_gap_slope_with_log_volume_eV": 0.79, "hydrostatic_bulk_modulus_GPa": 10.8}, "ground_state": {"method": "r²SCAN+rVV10", "program": "dft", "energy_above_hull_meV_per_atom": 314, "band_gap_eV": 2.96, "magnetic_order": "none"}, "notes_on_the_results": {"notes": ["With 2% less and more volume (steps of 0.02 in ln V), and the shape and atoms relaxed, the pressure changes by +0.23 and −0.20 GPa, which is a bulk modulus of 10.8 GPa. Each 1% of volume changes a by 0.24%, b by 0.46% and c by 0.26%, and the angles too.", "The r²SCAN+rVV10 gap changes by −16 meV when squeezed and by +16 meV when stretched, so dE/d ln V is 0.79 eV and dE/dP is −73.0 meV per GPa.", "The least direct gap changes by −16 meV when squeezed and by +16 meV when stretched, so its dE/d ln V is 0.79 eV and its dE/dP is −73.0 meV per GPa.", "A slope of under 1 eV in the volume is within the method's error, so even its sign is unsure.", "The remaining notes are on the crystal's structure and ground state.", "Its volume ends 7% smaller than in the measured structure from which it began. The calculation leaves out thermal and zero-point expansion."]}, "run_times": {"this_property": ["r²SCAN+rVV10 relaxation in a fixed cell, 11 runs (56 atoms, 80 k-points): from 46 s (1 step) to 3.5 min (8 steps) on 16 vCPUs (Intel Xeon), summing to 24 min.", "r²SCAN+rVV10 single point with band energies, 3 runs (56 atoms, 16 k-points, bands at 48 k-points): 19 to 25 s each on 16 vCPUs (Intel Xeon), summing to 64 s.", "Together these used 6.7 vCPU-hours."]}}